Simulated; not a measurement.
{"formula": "In4IBrCl2", "space_group": "P2/m", "property": "band gap", "method": {"name": "HSE06, without phonons or spin–orbit coupling, but for the values that name the coupling", "program": "dft", "known_error": "In our tests on 31 oxides and halides of Zn, Cd, Ga, In, Ge, Sn or Sb, HSE06's gap was nearly always narrower than the measured one, by 0.55 eV on average."}, "notes": ["The change that spin–orbit coupling makes to the gap is from HSE06 made self-consistent with it.", "Coordinates of k are in the reciprocal axes of the conventional cell."], "caution": "The crystal's structure or ground state is in some doubt; see the notes after the results.", "structure": {"cell": {"a": 5.6, "b": 5.692, "c": 9.575, "beta": 125.44}, "sites": [["In", "2m", 0.1498, 0, 0.7221], ["In", "2n", 0.3312, 0.5, 0.2433], ["I", "1a", 0, 0, 0], ["Br", "1f", 0, 0.5, 0.5], ["Cl", "1e", 0.5, 0.5, 0], ["Cl", "1g", 0.5, 0, 0.5]], "relaxed_in": "r²SCAN+rVV10", "starting_structure": "a calculated one from the Alexandria database"}, "values": {"band_gap_eV": 1.33, "gap_type": "direct", "valence_top_at": "zone-boundary point k = (0.5, 0.5, −0.5)", "conduction_bottom_at": "zone-boundary point k = (0.5, 0.5, −0.5)", "least_direct_gap_eV": 1.33, "band_gap_with_spin_orbit_eV": 1.28, "least_direct_gap_with_spin_orbit_eV": 1.28}, "ground_state": {"method": "r²SCAN+rVV10", "program": "dft", "energy_above_hull_meV_per_atom": 74, "band_gap_eV": 1.05, "band_gap_with_spin_orbit_eV": 0.99, "magnetic_order": "none"}, "notes_on_the_results": {"notes": ["The remaining notes are on the crystal's structure and ground state.", "The crystal's relaxation moved far from the starting structure."]}, "run_times": {"this_property": ["HSE06 single point with band energies, 2 runs (8 atoms): 11 s (18 k-points, bands at 1 k-point) and 17 s (75 k-points, bands at 3 k-points) on 16 vCPUs (Intel Xeon).", "HSE06+SOC single point with band energies (8 atoms, 18 k-points, bands at 1 k-point): 53 s on 16 vCPUs (Intel Xeon).", "Together these used 22 vCPU-minutes."]}}